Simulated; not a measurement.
{"formula": "Ba2Pd6GaAl", "space_group": "R-3m", "property": "relaxed structure and formation energy", "method": {"name": "r²SCAN", "program": "dft", "known_error": "On alloys and other crystals with few anions or none in our tests, it missed measured formation enthalpies by 0.05 eV per atom and volumes by 1.5% on average. Its competing phases and elements may have used any of our builds. Put on one zero, their energies agreed within 0.13 meV per atom in nine of ten, but about one magnetic run in fifty ended in another state."}, "notes": ["The hull is built from a list of measured and predicted phases of these elements, in the same method. Most of those were relaxed by a learned potential and then loosely by DFT, which in a few left the potential's cell as it was.", "In our tests the cohesive energies of 22 transition metals missed by 0.4 eV per atom on average, and a compound carries its elements' errors in proportion.", "Our list of phases has no other structure of this formula, so none was compared."], "caution": "Some of these results are doubtful; see the notes after them.", "values": {"formation_energy_eV_per_atom": -0.658, "energy_above_hull_meV_per_atom": 84, "cohesive_energy_eV_per_atom": 4.17, "band_gap_eV": 0.0, "states_at_fermi_level_per_eV_per_atom": 0.09, "unenhanced_sommerfeld_coefficient_mJ_per_K2_per_mol_of_atoms": 0.21, "density_g_per_cm3": 7.66, "volume_Å3_per_atom": 21.89, "magnetic_order": "none", "dimensions_of_bonding": 3, "is_polar": false, "nearest_neighbours_Å": {"Pd–Al": 2.44, "Pd–Ga": 2.54, "Ba–Pd": 3.24}, "neighbours": {"Ba": "12 Pd (3 at 3.24, 6 at 3.59 and 3 at 3.61 Å), 1 Al at 3.59 Å, 3 Ga at 3.95 Å and 3 Ba at 4.18 Å", "Pd": "1 Al at 2.44 Å, 1 Ga at 2.54 Å, 4 Pd (2 at 2.73 and 2 at 2.81 Å) and 4 Ba (1 at 3.24, 2 at 3.59 and 1 at 3.61 Å)", "Ga": "6 Pd at 2.54 Å and 6 Ba at 3.95 Å [icosahedron]", "Al": "6 Pd at 2.44 Å and 2 Ba at 3.59 Å"}, "lowest_mixture_of_other_formulas": [{"formula": "BaPd2", "space_group": "Fd-3m", "share_of_atoms": 0.45, "formation_energy_eV_per_atom": -0.648, "structure_is_from": "the Materials Project"}, {"formula": "BaPd3Ga2", "space_group": "Imma", "share_of_atoms": 0.3, "formation_energy_eV_per_atom": -0.776, "structure_is_from": "our own calculations"}, {"formula": "Pd5Al3", "space_group": "Pbam", "share_of_atoms": 0.2, "formation_energy_eV_per_atom": -0.853, "structure_is_from": "the Materials Project"}, {"formula": "PdAl", "space_group": "P2_13", "share_of_atoms": 0.05, "formation_energy_eV_per_atom": -0.926, "structure_is_from": "the Materials Project"}], "energy_above_that_mixture_meV_per_atom": 84}, "structure": {"cell": {"a": 6.713, "c": 16.825}, "sites": [["Ba", "6c", 0, 0, 0.2867], ["Pd", "18h", 0.1354, 0.8646, 0.1187], ["Ga", "3a", 0, 0, 0], ["Al", "3b", 0, 0, 0.5]], "relaxed_in": "r²SCAN", "before_relaxation": {"source": "a calculated one from the Alexandria database", "space_group": "R-3", "cell": {"a": 6.773, "c": 16.998}, "sites": [["Ba", "6c", 0, 0, 0.2869], ["Pd", "18f", 0.0617, 0.5204, 0.7848], ["Ga", "3a", 0, 0, 0], ["Al", "3b", 0, 0, 0.5]]}}, "notes_on_the_results": {"notes": ["DFT reaches this structure both by itself and after a learned potential has taken the relaxation's first steps. No distortion of lower symmetry was looked for, except any that an order of spins or orbitals brings, so the crystal may be unstable against one.", "The states at the Fermi level are averaged over about 0.1 eV. Its bands overlap so little that this average may be what gives it most of them, so they and the Sommerfeld coefficient are only rough.", "The crystal's relaxation began in space group R-3 with 10 atoms in the primitive cell, and ended within 0.03 Å of the higher symmetry of space group R-3m.", "The formation energy is relative to bcc Ba, fcc Pd (ferromagnetic in r²SCAN, unlike the real metal; the moments lower that metal by about 10 meV per Pd atom), α-Ga and fcc Al.", "No lower state came from starting with parallel spins.", "Any gap is under 0.05 eV, as the valence and conduction bands touch or nearly do. They are at most 0.01 eV apart.", "Its bands, in r²SCAN, touch or overlap only slightly, and that functional can close a real gap."]}, "run_times": {"relaxation_and_ground_state": ["The learned potential PET-MAD, first guess at the structure, which DFT may not use (10 atoms): 11 s on 4 vCPUs (Intel Xeon).", "r²SCAN single point, 6 runs (10 atoms): from 10 s (50 k-points, spin-polarised) to 33 s (162 k-points, spin-polarised, light settings) on 4 vCPUs, summing to 2.2 min.", "r²SCAN relaxation, 2 runs (10 atoms): 9 s (432 k-points, 3 steps) and 14 s (6×6×6 k-mesh, 7 steps) on 16 vCPUs.", "r²SCAN relaxation (10 atoms, 50 k-points, 3 steps): 13 s on 4 vCPUs (Intel Xeon).", "r²SCAN single point with band energies, 2 runs (10 atoms, 5×5×5 k-mesh): 9 s (bands at 91 k-points) and 17 s (bands at 590 k-points) on 16 vCPUs (AMD EPYC).", "r²SCAN single point with band energies, 2 runs (10 atoms, 5×5×5 k-mesh): 15 s (bands at 57 k-points) and 37 s (bands at 37 k-points) on 4 vCPUs.", "Together these used 27 vCPU-minutes."]}}